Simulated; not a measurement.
{"what": "The passage of one Hf atom through monolayer 1H-MoTe₂ with one Te vacancy in the upper face.", "series": ["Metals through monolayer 1H-MoTe₂ with one Te vacancy in the upper face (the metal changes)", "Hf through openings in monolayer 1H-MoTe₂ (the opening changes)", "Hf through sheets with one chalcogen vacancy in the upper face (the sheet changes)"], "method": "Plane-wave PAW DFT in our DFT code, with a smooth cutoff about 450 eV, Gaussian smearing of 0.01 eV, a dipole correction and a search for lower electronic states at each minimum and top. Structures, and every value that names no other method, are from r²SCAN+rVV10 on Γ alone, at its own lattice constant. The values of HSE06+rVV10, rev-vdW-DF2, RPBE are single points at those structures, and not their own minima or saddles. HSE06's rVV10 has our DFT code's own fitted damping. RPBE has no dispersion. Each value under energies includes the change that r²SCAN+rVV10 gave on a Γ-centred 3×3 k-mesh. The periodic cell is neutral, with one guest, and the sheet free-standing, with no substrate, metal film or field. Energies are static, with no zero-point or thermal terms, and with collinear spin and no spin–orbit coupling.", "search": "The learned potential PET-MAD-S 1.6 proposed the structures: it dropped the atom on up to ten spots of each face (or of one, where they're alike) and put it at 16 random places in the sheet, all within 2.6 Å of the defect's middle, and relaxed 13 ways through, of which 3 had their minima relaxed in DFT. The minima and tops given here were then relaxed in r²SCAN+rVV10, with every atom free and the cell fixed, the tops by a climbing elastic band. The atom was also dropped into the widest channel in r²SCAN+rVV10 itself. The path is the lowest over all those hops, which may be joined through copies by symmetry. Hops that looked far lower than the highest weren't climbed. No path was tried on which the atom stays behind in place of one of the sheet's, so a lower route may exist.", "lab_check": "The barriers are unchecked, as we found no measured one for a metal's passage through a known opening. Against related measurements, mostly on supported sheets or bulk crystals, r²SCAN+rVV10 missed two of our marks. Taking a top under the free atom's energy plus 0.3 eV as passable, it gave 4 of 5 reported outcomes (3 of them inferred with DFT's help), but not the only one that was blocked, Au at bilayer silica. For K on graphene it gave a binding 46% (0.46 eV) stronger, and a height just over 7% lower, than those on graphite, against marks of 25% and 7%. It met our marks on 6 bond lengths in graphene's holes (1.2% off on average; 4 are EXAFS fits of N-doped carbon powders) and on adatoms' sites and magnetism (5 of 6 right, but not Co's site).", "known_errors": "The search can miss a lower path or minimum. A second one, with other random starts and twice the effort, moved 5 of 58 random cases' barriers by over 0.1 eV: one down by 0.4 eV (53%), and four up by 8 to 14%. Another learned potential led DFT to a barrier over 0.1 eV lower in 2 of 27 (by 4 to 5%), and to such a deeper minimum in 1 of 28 (by 7% of its binding). Cells about twice as large moved 10 barriers by 0.05 eV on average (1.5% of their mean, but 45% of the smallest), and their binding energies by up to 7%, though the cases that depend most on the k-mesh weren't among them. In 4 cases VASP, on the same structures, differed by up to 0.02 eV in the barrier (at most 8%) and up to 0.13 eV in the binding energy (29% of that one).", "definitions": "A minimum counts if the guest has pulled none of the sheet's atoms from its place and lies within 3.4 Å of the defect's axis, or else only where no other was found. A landing is the lowest such one that an atom dropped from that side relaxed into, which can lie within the sheet, or at which the proposed paths stopped at over 2.3 Å from the middle on that side, if the way from there has the same top. A barrier is the path's top over that landing, so it leaves out the energy to get away again afterwards. The binding energy is the free atom's and the empty sheet's, less that of the deepest minimum that counts, which needn't lie on the path. A height is over the sheet's middle plane, as that lies about the atom. The solid metal is hcp Hf.", "empty_sheet": {"cell": "Mo21Te41", "unstrained_lattice_constant_A": 3.54, "faces_are_alike": false, "widest_straight_channel_radius_to_the_nuclei_A": 1.93, "cell_moment_muB": {"r²SCAN+rVV10": 0.0, "HSE06+rVV10": 0.0, "rev-vdW-DF2": 0.0, "RPBE": 0.0}, "highest_filled_and_lowest_empty_level_from_the_upper_vacuum_eV": {"r²SCAN+rVV10": [-5.1, -4.12], "HSE06+rVV10": [-5.35, -3.97]}, "about": "This is the lowest form that was found from starts near the plain cut. One whose atoms have hopped to other sites could be lower.", "largest_move_as_the_opening_relaxed_A": 0.22}, "free_atom_moment_muB": {"r²SCAN+rVV10": 2.0, "HSE06+rVV10": 2.0, "rev-vdW-DF2": 2.0, "RPBE": 2.0}, "outcome": "In r²SCAN+rVV10 the cell's moment is 0 μB at the upper landing and 2 at the top, so the barrier assumes that the spin changes freely on the way. In r²SCAN+rVV10 the opening holds the atom 5.0 eV more tightly than the perfect sheet does, so getting away costs more than passing.", "energies": {"barrier_from_above_eV": {"r²SCAN+rVV10": 2.21, "HSE06+rVV10": 1.6, "rev-vdW-DF2": 2.47, "RPBE": 2.5}, "barrier_from_below_eV": {"r²SCAN+rVV10": 2.19, "HSE06+rVV10": 1.74, "rev-vdW-DF2": 2.39, "RPBE": 2.45}, "binding_energy_eV": {"r²SCAN+rVV10": 7.16, "HSE06+rVV10": 7.52, "rev-vdW-DF2": 6.93, "RPBE": 6.09}, "top_over_the_free_atom_eV": {"r²SCAN+rVV10": -4.96, "HSE06+rVV10": -5.91, "rev-vdW-DF2": -4.46, "RPBE": -3.59}, "deepest_minimum_over_the_solid_metal_eV": {"r²SCAN+rVV10": -0.48}, "top_over_the_solid_metal_eV": {"r²SCAN+rVV10": 1.73}, "deepest_minimum_over_an_adatom_on_the_perfect_sheet_eV": {"r²SCAN+rVV10": -5.02, "HSE06+rVV10": -5.3, "rev-vdW-DF2": -5.08, "RPBE": -4.79}, "top_over_an_adatom_on_the_perfect_sheet_eV": {"r²SCAN+rVV10": -2.81, "HSE06+rVV10": -3.7, "rev-vdW-DF2": -2.61, "RPBE": -2.3}}, "agreement": {"barrier_from_above": "The 4 functionals span 0.90 eV (41% of r²SCAN+rVV10's value), and agree on the sign.", "binding_energy": "The 4 functionals span 1.43 eV (20% of r²SCAN+rVV10's value), and agree on the sign.", "top_over_the_free_atom": "The 4 functionals span 2.32 eV (47% of r²SCAN+rVV10's value), and agree on the sign."}, "rates": {"about": "log₁₀ of the passages a second of an atom at the upper landing, by Arrhenius's law with an assumed, and not calculated, attempt frequency of 10¹³ per second. It leaves out getting away on the far side, and the atom's leaving by easier ways.", "at_100_C": {"r²SCAN+rVV10": -16.8, "HSE06+rVV10": -8.6, "rev-vdW-DF2": -20.4, "RPBE": -20.8, "spread_in_decades": 12.2}, "at_400_C": {"r²SCAN+rVV10": -3.5, "HSE06+rVV10": 1.0, "rev-vdW-DF2": -5.5, "RPBE": -5.7, "spread_in_decades": 6.7}}, "landing_from_above": {"height_A": 1.86, "nearest_neighbours_A": {"Mo": [2.7, 2.7, 2.7]}, "guest_hirshfeld_moment_muB": 0.0, "guest_bader_charge_e": 1.17, "largest_move_of_a_sheet_atom_A": 0.12, "cell_moment_muB": {"r²SCAN+rVV10": 0.0, "HSE06+rVV10": 0.0, "rev-vdW-DF2": 0.0, "RPBE": 0.0}, "highest_filled_and_lowest_empty_level_from_the_upper_vacuum_eV": {"r²SCAN+rVV10": [-4.76, -3.74], "HSE06+rVV10": [-5.03, -3.62]}}, "landing_from_below": {"height_A": -1.43, "nearest_neighbours_A": {"Mo": [2.73, 2.74, 2.74], "Te": [2.98]}, "guest_hirshfeld_moment_muB": 0.0, "guest_bader_charge_e": 1.3, "largest_move_of_a_sheet_atom_A": 3.56, "cell_moment_muB": {"r²SCAN+rVV10": 0.0, "HSE06+rVV10": 0.0, "rev-vdW-DF2": 0.0, "RPBE": 0.0}, "highest_filled_and_lowest_empty_level_from_the_upper_vacuum_eV": {"r²SCAN+rVV10": [-5.11, -3.93], "HSE06+rVV10": [-5.36, -3.84]}}, "top_of_the_path": {"height_A": -0.59, "nearest_neighbours_A": {"Mo": [2.71, 3.33], "Te": [2.71, 2.93, 3.08, 3.08, 3.24]}, "guest_hirshfeld_moment_muB": 0.19, "guest_bader_charge_e": 1.5, "sheet_bonds_opened": ["Mo–Te from 2.68 to 4.55 Å"], "sheet_bonds_made": ["Mo–Mo from 3.66 to 2.56 Å", "Mo–Mo from 3.66 to 2.58 Å", "Mo–Te from 4.66 to 2.81 Å", "Mo–Te from 4.59 to 2.80 Å", "Mo–Mo from 3.66 to 2.77 Å", "Mo–Te from 4.66 to 2.92 Å", "Mo–Mo from 3.66 to 2.75 Å"], "largest_move_of_a_sheet_atom_A": 3.61, "cell_moment_muB": {"r²SCAN+rVV10": 2.0, "HSE06+rVV10": 0.0, "rev-vdW-DF2": 2.0, "RPBE": 2.0}, "highest_filled_and_lowest_empty_level_from_the_upper_vacuum_eV": {"r²SCAN+rVV10": [-4.67, -4.32], "HSE06+rVV10": [-4.98, -4.22]}, "energy_of_bending_the_sheet_alone_eV": 3.03}, "path": {"about": "From above to below, in r²SCAN+rVV10, without the finer mesh. Energies count from the landing from above, and the images' include the smearing's entropy.", "steps": [{"minimum_eV": 0.0, "height_A": 1.86, "nearest_neighbours_A": {"Mo": [2.7, 2.7, 2.7]}}, {"hop": "climbed", "top_eV": 1.24, "images_height_A": [1.86, 1.29, 1.24, 1.01, 0.59, 0.29], "images_eV": [0.0, 0.02, 0.49, 1.24, 0.79, 0.4], "images_cell_moment_muB": [0, 0, 0, 0, 0, 0]}, {"minimum_eV": 0.4, "height_A": 0.29, "nearest_neighbours_A": {"Mo": [2.72, 2.74, 3.11, 3.29], "Te": [2.75, 2.96, 3.0, 3.33]}}, {"hop": "climbed", "top_eV": 1.94, "images_height_A": [0.29, 0.22, 0.14, 0.09, 0.07, 0.04, -0.07], "images_eV": [0.4, 0.71, 1.29, 1.96, 1.71, 1.61, 1.57], "images_cell_moment_muB": [0.0, 0.0, 0.0, 0.0, 2.0, 2.0, 2.0]}, {"minimum_eV": 1.57, "height_A": -0.07, "nearest_neighbours_A": {"Te": [2.67, 2.82, 2.83, 2.94, 3.01], "Mo": [2.74, 2.82, 2.85]}}, {"hop": "climbed", "top_eV": 2.05, "images_height_A": [-0.07, -0.07, -0.21, -0.09, -0.15, -0.59, -0.4, -0.22, -0.23], "images_eV": [1.57, 1.59, 1.88, 1.92, 1.6, 2.05, 1.06, 0.44, 0.4], "images_cell_moment_muB": [2.0, 2.0, 2.0, 2.0, 2.0, 2.0, 0.0, 0.0, 0.0], "its_dips_relaxed": [{"minimum_eV": 1.35, "height_A": -0.04, "nearest_neighbours_A": {"Te": [2.75, 2.99, 3.01, 3.01, 3.02], "Mo": [2.96, 3.1, 3.25]}}]}, {"minimum_eV": 0.4, "height_A": -0.23, "nearest_neighbours_A": {"Mo": [2.72, 2.74, 3.11, 3.29], "Te": [2.75, 2.96, 3.0, 3.33]}}, {"hop": "climbed", "top_eV": 1.24, "images_height_A": [-0.23, -0.58, -1.07, -1.36, -1.43], "images_eV": [0.4, 0.79, 1.24, 0.44, 0.02], "images_cell_moment_muB": [0, 0, 0, 0, 0]}, {"minimum_eV": 0.02, "height_A": -1.43, "nearest_neighbours_A": {"Mo": [2.73, 2.74, 2.74], "Te": [2.98]}}], "crosses_this_far_from_the_axis_A": 1.7, "higher_paths_tops_eV": [2.37, 2.82]}, "structures": {"about": "Cartesian positions in Å, from r²SCAN+rVV10, of the guest and of 24 of the sheet's atoms about its way.", "cell": [[15.928, 3.065, 0.0], [-10.619, 12.261, 0.0], [0.0, 0.0, 18.0]], "empty": ["Mo -1.62 0.94 -0.09", "Te 0.00 0.00 -2.02", "Mo -3.53 4.06 0.01", "Te -1.71 2.95 1.76", "Te -1.78 3.03 -1.82", "Mo 3.49 -2.02 -0.03", "Mo 1.62 0.93 -0.09", "Te 3.41 0.00 1.76", "Te 3.51 0.03 -1.82", "Mo 0.00 4.03 -0.03", "Te 1.71 2.94 1.76", "Te 1.78 3.02 -1.81", "Mo -1.76 -5.09 0.01", "Mo -3.49 -2.02 -0.03", "Te -1.70 -2.95 1.76", "Te -1.73 -3.06 -1.82", "Mo -5.28 1.03 0.02", "Te -3.40 0.01 1.76", "Te -3.51 0.03 -1.81", "Te -5.29 3.06 1.82", "Te -5.32 3.07 -1.76", "Mo -0.01 -1.87 -0.09", "Te 1.69 -2.94 1.76", "Te 1.72 -3.06 -1.81"], "landing_from_above": ["Hf 0.00 0.00 1.69", "Mo -1.72 0.98 -0.14", "Te 0.00 0.00 -1.99", "Mo -3.51 4.06 0.01", "Te -1.69 2.96 1.76", "Te -1.76 3.11 -1.85", "Mo 3.54 -2.06 -0.03", "Mo 1.71 1.00 -0.14", "Te 3.41 -0.02 1.76", "Te 3.57 -0.03 -1.85", "Mo 0.01 4.09 -0.03", "Te 1.70 2.97 1.77", "Te 1.77 3.12 -1.86", "Mo -1.76 -5.07 0.02", "Mo -3.55 -2.04 -0.03", "Te -1.72 -2.94 1.76", "Te -1.81 -3.08 -1.85", "Mo -5.27 1.01 0.02", "Te -3.42 -0.01 1.77", "Te -3.58 -0.03 -1.86", "Te -5.28 3.05 1.82", "Te -5.30 3.06 -1.76", "Mo 0.01 -1.98 -0.14", "Te 1.72 -2.95 1.77", "Te 1.81 -3.09 -1.86"], "landing_from_below": ["Hf -0.01 0.01 -1.43", "Mo -1.99 1.15 0.06", "Te 0.00 0.00 1.54", "Mo -3.43 4.14 -0.06", "Te -1.78 3.13 1.87", "Te -1.73 3.01 -1.89", "Mo 3.42 -1.98 -0.03", "Mo 1.99 1.15 0.05", "Te 3.60 -0.02 1.86", "Te 3.47 -0.01 -1.88", "Mo 0.00 3.95 -0.03", "Te 1.78 3.13 1.86", "Te 1.73 3.01 -1.89", "Mo -1.88 -5.04 -0.06", "Mo -3.42 -1.97 -0.03", "Te -1.82 -3.11 1.86", "Te -1.74 -3.00 -1.89", "Mo -5.30 0.89 -0.07", "Te -3.61 -0.02 1.86", "Te -3.47 -0.01 -1.89", "Te -5.29 3.05 1.63", "Te -5.28 3.05 -1.78", "Mo 0.00 -2.30 0.06", "Te 1.82 -3.11 1.86", "Te 1.74 -3.00 -1.88"], "top_of_the_path": ["Hf -1.24 0.20 -0.65", "Mo -3.31 1.86 -0.15", "Te 0.17 -0.52 1.56", "Mo -3.33 4.43 -0.13", "Te -1.67 3.04 1.64", "Te -1.58 2.96 -1.97", "Mo 3.68 -2.01 0.07", "Mo 1.91 1.04 0.04", "Te 3.62 0.03 1.85", "Te 3.49 -0.04 -1.82", "Mo 0.14 4.04 -0.12", "Te 1.80 3.08 1.80", "Te 1.85 2.99 -1.87", "Mo -2.01 -5.00 -0.04", "Mo -3.81 -2.17 -0.10", "Te -2.10 -3.12 1.92", "Te -1.62 -2.67 -1.68", "Mo -5.65 0.78 -0.11", "Te -3.54 -0.12 1.60", "Te -3.83 -0.13 -1.99", "Te -5.19 3.02 1.60", "Te -5.22 3.05 -1.82", "Mo 0.13 -3.28 0.34", "Te 2.20 -3.18 2.05", "Te 1.88 -3.00 -1.70"]}, "run_times": ["relaxation with r²SCAN+rVV10 in our DFT code (3 atoms): 9 s on 8 vCPUs (AMD EPYC).", "starting structures, relaxed by the learned potential PET-MAD-S 1.6 (62 atoms): 33 s on 4 vCPUs (AMD EPYC).", "r²SCAN+rVV10 relaxations in our DFT code, with searches for lower electronic states, 35 runs (62 to 63 atoms): 121 to 5,872 s each on 16 vCPUs (AMD EPYC, AMD EPYC 9755, Intel Xeon).", "a search for resting places and paths, by the learned potential PET-MAD-S 1.6 (63 atoms): 1,447 s on 8 vCPUs (Intel Xeon).", "r²SCAN+rVV10 climbing elastic band in our DFT code, with a search for lower electronic states at its top, 12 runs (63 atoms): 753 to 17,878 s each on 16 vCPUs (AMD EPYC, Intel Xeon).", "single points in our DFT code, with searches for lower electronic states, by r²SCAN+rVV10, rev-vdW-DF2, RPBE, 5 runs (1 to 63 atoms): 75 to 1,407 s each on 16 vCPUs (AMD EPYC, AMD EPYC 9755, Intel Xeon 6975P-C).", "HSE06+rVV10 single point in our DFT code, started from r²SCAN+rVV10's, with searches for lower electronic states, 3 runs (63 atoms): 42 to 101 s each on one H100.", "single points in our DFT code, with searches for lower electronic states, by r²SCAN+rVV10 (62 atoms): 642 s on 16 vCPUs (AMD EPYC 9755).", "HSE06+rVV10 single point in our DFT code, started from r²SCAN+rVV10's, with searches for lower electronic states, 2 runs (1 to 62 atoms): 18 to 49 s each on one H200.", "r²SCAN+rVV10 relaxation of the solid metal in our DFT code (2 atoms): 29 s on 8 vCPUs (AMD EPYC)."]}